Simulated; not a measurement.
{"formula": "C18H12N4", "space_group": "P-1", "property": "refractive index and optical absorption", "method": {"name": "r²SCAN+rVV10 by independent particles, moved to HSE06's gap, without excitons, local fields, phonons or spin–orbit coupling", "program": "dft", "known_error": "In our tests on three crystals of molecules or rare-gas atoms the refractive index was 6 to 9% too high, partly because their relaxed cells are denser than the measured ones."}, "notes": ["Local fields, which are strong in a molecule or a molecular ion, would lower the index most along its bonds, and can halve the birefringence.", "The onsets rest on HSE06's gap, which is too narrow in such crystals, and leave out excitons, which lower a real edge and so take back much of that error, or reverse it. In our two tests, that gap lay 0.3 and 0.4 eV above the measured edge of absorption.", "Coordinates of k are in the reciprocal axes of the conventional cell."], "caution": "The crystal's structure or ground state is in some doubt; see the notes after the results.", "structure": {"cell": {"a": 6.332, "b": 7.511, "c": 8.005, "alpha": 104.23, "beta": 92.85, "gamma": 104.63}, "sites": [["C", "2i", 0.0171, 0.2025, 0.4027], ["C", "2i", 0.0511, 0.9285, 0.495], ["C", "2i", 0.1911, 0.311, 0.9309], ["C", "2i", 0.2711, 0.4343, 0.8304], ["C", "2i", 0.2769, 0.157, 0.9307], ["C", "2i", 0.3054, 0.776, 0.3809], ["C", "2i", 0.4377, 0.4045, 0.7304], ["C", "2i", 0.4419, 0.1255, 0.8298], ["C", "2i", 0.4755, 0.7502, 0.2717], ["H", "2i", 0.0627, 0.3342, 1.0112], ["H", "2i", 0.2034, 0.5528, 0.8291], ["H", "2i", 0.2125, 0.0618, 1.0097], ["H", "2i", 0.2563, 0.6706, 0.4549], ["H", "2i", 0.505, 0.502, 0.6542], ["H", "2i", 0.4925, 0.9954, 0.1743], ["N", "2i", 0.0567, 0.316, 0.3254], ["N", "2i", 0.2134, 0.913, 0.39]], "relaxed_in": "r²SCAN+rVV10", "starting_structure": "a measured one from the Crystallography Open Database"}, "values": {"refractive_index_at_long_wavelengths": 2.1, "electronic_permittivity": 4.43, "refractive_index_at_589_nm": 2.99, "refractive_index_at_589_nm_by_polarisation": {"at 53° from c": 1.56, "at 41° from b": 2.07, "at 31° from a": 4.49}, "birefringence_at_long_wavelengths": 1.165, "birefringence_at_589_nm": 2.929, "abbe_number": null, "onset_of_direct_absorption_at_1_per_μm_eV": 2.16, "onset_above_band_gap_eV": 0.0, "onset_of_direct_absorption_at_10_per_μm_eV": 2.2, "direct_absorption_at_589_nm_per_μm": 0, "efficiency_of_an_ideal_solar_cell_0.5_μm_thick_by_direct_absorption_percent": 18.9}, "ground_state": {"method": "r²SCAN+rVV10", "program": "dft", "energy_above_hull_meV_per_atom": 289, "magnetic_order": "none"}, "notes_on_the_results": {"notes": ["Every transition is moved up by 0.54 eV, which makes the least direct gap 2.16 eV, as in HSE06. That is also its band gap.", "The transition across r²SCAN+rVV10's least direct gap, at the zone-boundary point k = (0, 0, 0.5), is allowed: its Kane energy 2|p|²/m is 2.47 eV, as a mean over polarisations.", "Some polarisation reaches 1 per μm at 2.16 eV, and at 3.27 eV all of them do, a spread of 1.11 eV. The first polarisation lies at 29° from a and the last at 34° from a, 52° apart.", "Up to 9 eV, the mean ε₂, smoothed by 0.1 eV, has 6 peaks, of which the lowest in energy and the most prominent are 8.2 at 2.5 eV, 2.4 at 4.3 eV, 4.4 at 6.0 eV and 2.7 at 7.3 eV.", "The mean index doesn't rise from 656 nm to 486, where it is 2.55 and 2.54, so it has no Abbe number.", "Sunlight (AM1.5G) offers 11.3 mA/cm² above the band gap of 2.16 eV, of which a film 500 nm thick on a mirror, with no reflection at its front, absorbs 11.1. With only the radiative loss of a perfect absorber with that gap, a film's efficiency would be 18.9%.", "The remaining notes are on the crystal's structure and ground state.", "Its volume ends 7% smaller than in the measured structure from which it began. The calculation leaves out thermal and zero-point expansion.", "In our tests on crystals of molecules, so narrow a gap in r²SCAN+rVV10 was typically 25 to 40% narrower than HSE06's, which may itself be too narrow."]}, "run_times": {"this_property": ["HSE06 single point with band energies (34 atoms, 36 k-points, bands at 6 k-points): 23 s on 16 vCPUs (AMD EPYC).", "r²SCAN+rVV10 single point with independent-particle optics (34 atoms, 60 k-points, 137 bands, k·p interpolation between the k-points): 29 s on 16 vCPUs (AMD EPYC).", "r²SCAN+rVV10 single point with independent-particle optics (34 atoms, 60 k-points, 1 k-point for the optics, 45 empty bands): 17 s on 16 vCPUs (AMD EPYC).", "Together these used 18 vCPU-minutes."]}}